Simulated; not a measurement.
{"formula": "RbCdCl3", "space_group": "Pnma", "property": "point defect", "of": {"defect": "Cl vacancy", "site": ["Cl", "4c", 0.331, 0.25, 0.5043]}, "method": {"name": "DD-RSH-CAM supercell at one k-point, with the atoms held where r²SCAN+rVV10 left them after a search in PBEsol, and corrected for its size", "program": "VASP 6.6.1, with our DFT code for the band gap and the permittivities, and pydefect 0.10.1 for the correction", "known_error": "Seven anion vacancies' levels were 0.2 eV from measured ones on average."}, "notes": ["Only the nearest neighbours are listed, so longer bonds may be left out.", "The remaining notes are on the crystal's structure and ground state.", "The gap of a halide in r²SCAN+rVV10 is typically 25 to 35% too narrow, by our tests."], "caution": "The crystal's structure or ground state is in some doubt; see the notes after the results.", "structure": {"cell": {"a": 8.882, "b": 4.017, "c": 14.893}, "sites": [["Rb", "4c", 0.0745, 0.25, 0.1736], ["Cd", "4c", 0.334, 0.25, 0.9434], ["Cl", "4c", 0.2125, 0.25, 0.7909], ["Cl", "4c", 0.331, 0.25, 0.5043], ["Cl", "4c", 0.4737, 0.25, 0.1012]], "relaxed_in": "r²SCAN+rVV10", "starting_structure": "a measured one from the Crystallography Open Database"}, "values": {"host_band_gap_eV": 7.05, "stable_charges": [1, -1], "transition_levels": [{"charges": "+1/-1", "above_valence_band_eV": 5.11, "below_conduction_band_eV": 1.94}]}, "ground_state": {"method": "r²SCAN+rVV10", "program": "our DFT code", "energy_above_hull_meV_per_atom": 0, "magnetic_order": "none"}, "notes_on_the_results": {"notes": ["Charges from +1 to −1 were calculated, in a supercell of 60 atoms whose images lie 9.7 Å apart. There, at one mean-value k-point, away from Γ, VASP relaxed ten defect structures with PBEsol, and then, with r²SCAN+rVV10, the best at each charge that the defect held. A relaxation stops, often at its first step in the second functional, once it is predicted to gain under 4 meV more in the first or 8 meV in the second, and that gain is counted. One that runs out of steps may have up to 50 meV left. The size correction (after Kumagai and Oba) uses a static permittivity of 5.5 to 7.6 by axis. Of three sites it is on the one that is lowest at a charge of +1, by 0.07 and 0.09 eV in PBEsol. Its other charges were started only there, and on another site its levels may differ.", "VASP then ran DD-RSH-CAM on three of the defect's structures and on the perfect cell, with the atoms held. Those are the states that were stable in r²SCAN or might become so, and the hybrid hasn't tested any other charge. The valence-band top is the perfect cell's highest level, moved by r²SCAN's step from its k-point to the true top, and the gap of 7.1 eV is DD-RSH-CAM's by our DFT code. DD-RSH-CAM's share of exact exchange falls from 100% at short range to 34% at long range, which is the inverse of the crystal's electronic permittivity, and is half way between at 0.4 Å.", "As the Fermi level rises through the gap, the defect's charge goes from +1 to −1. (+1/−1) lies 5.11 eV above the valence-band top and 1.94 eV below the conduction-band bottom. It takes more than one electron at once (negative U), and there the charge 0 lies 0.44 eV higher.", "Counting from the valence-band top, the study from r²SCAN+rVV10's energies, in HSE06's gap of 5.1 eV, has (+1/−1) at 3.67 eV. That puts (+1/−1) 1.45 eV below HSE06's conduction-band bottom.", "At a charge of +1, its 2 nearest Cd (at first 2.65 Å away) move about 0.35 Å outwards. At a charge of −1, one Cd atom nearby moves 1.0 Å towards the site, and then has 4 Cl at 2.63 to 3.13 Å and 1 Cd at 2.73 Å, while one other Cd atom moves 0.9 Å towards the site.", "The remaining notes are on the crystal's structure and ground state.", "Learned potentials relaxed some other structures of this formula and put them higher, and DFT didn't calculate them, so one may still be lower."]}, "run_times": {"this_property": ["Our DFT code, r²SCAN DFPT permittivity and Born charges with their ground state (20 atoms, 20 k-points, further k-points of its own for the field's response): 18 s on 16 vCPUs (AMD EPYC).", "Our DFT code, RPA@r²SCAN dielectric matrix at one q-point with its ground state (20 atoms, 2 k-points, 2,217 empty bands, 100 eV screening cutoff): 77 s on 16 vCPUs (AMD EPYC).", "Our DFT code, DD-RSH-CAM single point (20 atoms, 18 k-points): 2.0 min on 16 vCPUs (AMD EPYC).", "Our DFT code, DD-RSH-CAM's screened stand-in single point with band energies (20 atoms, 18 k-points, bands at 2 k-points): 3.2 min on 16 vCPUs (AMD EPYC).", "Our DFT code, r²SCAN single point, 2 runs (20 atoms): 18 s (20 k-points) and 30 s (84 k-points) on 4 vCPUs (AMD EPYC).", "Our DFT code, r²SCAN single point with band energies, 2 runs (20 atoms, 20 k-points): 10 s (bands at 22 k-points) and 18 s (bands at 61 k-points) on 16 vCPUs (AMD EPYC).", "Our DFT code, HSE06 single point with band energies (20 atoms, 18 k-points, bands at 2 k-points): 2.5 min on 16 vCPUs (AMD EPYC).", "Our DFT code, r²SCAN single point with band energies (20 atoms, 32 k-points, bands at 4 k-points): 23 s on 4 vCPUs (AMD EPYC).", "Our DFT code, r²SCAN DFPT Γ-point phonons, permittivity and Born charges with their ground state (20 atoms, 20 k-points, further k-points of its own for the field's response): 61 s on 16 vCPUs (AMD EPYC).", "pydefect, finite-size charge corrections, 11 runs: 2 to 3 s each on 4 vCPUs, summing to 30 s.", "Its runs, timed or not, include those on the perfect crystal, and the semilocal search for the defect's structures."]}}